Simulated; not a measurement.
{"formula": "MgAl2Se4", "space_group": "I-42m", "property": "large polarons", "method": {"name": "r²SCAN+rVV10, by Fröhlich's model and Feynman's solution of it, from the band masses, the Born charges and the vibrations at Γ, with the response to a field in r²SCAN", "program": "dft", "known_error": "In our tests on six simple semiconductors and halides, the electrons' coupling lay within 20% of the value that follows from measurements in five (listed by Devreese, arXiv:cond-mat/0004497) and was half of it in CuCl (whose measured phonon we took from memory), and holes, edges of d or f bands and compounds of Pb, Bi or Po weren't tested."}, "notes": ["Spin–orbit coupling is left out. Where an edge is made of the levels of Se, other than s levels, it can change that carrier's mass severalfold, and the other values change with the mass.", "Masses are in electron masses, at the polar phonons' energy from each band edge, and α is the Fröhlich coupling. The model leaves out short-range forces, which can trap a carrier whatever its α.", "Here k is in the reciprocal vectors of the cell that is given.", "The remaining notes are on the crystal's structure and ground state.", "The gap in r²SCAN+rVV10 is typically 20 to 30% too narrow, by our tests."], "caution": "The crystal's structure or ground state is in some doubt; see the notes after the results.", "values": {"electron_frohlich_coupling": 0.547, "electron_polaron_binding_meV": 24, "electron_polaron_mass_m_e": 0.24, "hole_frohlich_coupling": 1.41, "hole_polaron_binding_meV": 61, "hole_polaron_mass_m_e": 1.4, "mean_longitudinal_polar_phonon_meV": 43}, "structure": {"cell": {"a": 5.442, "c": 11.75}, "sites": [["Mg", "2a", 0, 0, 0], ["Al", "4d", 0, 0.5, 0.25], ["Se", "8i", 0.231, 0.231, 0.3725]], "relaxed_in": "r²SCAN+rVV10", "starting_structure": "a calculated one from the Alexandria database"}, "ground_state": {"method": "r²SCAN+rVV10", "program": "dft", "energy_above_hull_meV_per_atom": 18, "magnetic_order": "none"}, "notes_on_the_results": {"notes": ["ε∞ is 5.01 and ε₀ is 7.44, and 1/ε∞ − 1/ε₀, as a mean over directions, is 0.0652. The longitudinal polar modes that screen most lie between 40 and 53 meV.", "Electrons, at Γ: the conductivity mass is 0.22, and α uses ⟨√m⟩² = 0.22. Summed over the polar modes, α is 0.55, and with a mean phonon of 43 meV the length √(ħ/2mω) is 20.1 Å. The polaron is bound by 23.7 meV, and its mass is 0.24.", "Holes, at a point near k = (0.33, 0.33, 0): the conductivity mass is 0.96, and α uses ⟨√m⟩² = 1.4. Summed over the polar modes, α is 1.41, and with a mean phonon of 43 meV the length √(ħ/2mω) is 7.9 Å. The polaron is bound by 61.5 meV, and its mass is 1.4. With the band's anisotropy, the coupling is taken to add to the polaron's mass as α = 2.12 would in a round band. By direction and band, the masses run from about 0.36 to 4.3 or more, so one mass stands for them only roughly. At 0.38 Å⁻¹ from this edge the band is still within 0.02 eV of it, where even the heaviest fitted mass would put it 0.13 eV away. So the band is flatter along that way than the model takes it to be, or has another valley there, and these carriers' values are rough. Another valley at Γ, 0.08 eV further from the gap, is left out.", "The remaining notes are on the crystal's structure and ground state.", "The crystal lies 18 meV per atom above another structure of this formula, one built by analogy with a form of ZnAl₂Se₄, in space group I-4."]}, "run_times": {"this_property": ["r²SCAN+rVV10 finite-difference Γ-point phonons with their ground state (7 atoms, 75 k-points): 38 s on 16 vCPUs (Intel Xeon).", "r²SCAN DFPT permittivity and Born charges with their ground state (7 atoms, 75 k-points, further k-points of its own for the field's response): 17 s on 4 vCPUs (AMD EPYC).", "r²SCAN+rVV10 single point with band energies, 5 runs (7 atoms, 75 k-points): from 8 s (bands at 3 k-points) to 41 s (bands at 92 k-points) on 4 vCPUs (Intel Xeon), summing to 1.7 min.", "Together these used 18 vCPU-minutes."]}}